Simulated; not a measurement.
{"formula": "Ge4SiSe6", "space_group": "Cc", "property": "effective masses", "method": {"name": "r²SCAN+rVV10 without spin–orbit coupling or phonons, as the bare bands' conductivity masses, averaged over each edge's carriers at 300 K", "program": "The DFT code and BoltzTraP2 26.3.1", "known_error": "In our tests against HSE06 with spin–orbit coupling, r²SCAN's mean masses were 8% off for the electrons of 12 semiconductors and 13% off for the holes of nine, which were mostly too light."}, "notes": ["A carrier's mass is the harmonic mean over directions.", "The distance to the next band is the least at one k-point, among the states within 0.1 eV of the edge.", "Coordinates of k are in the reciprocal axes of the conventional cell.", "The remaining notes are on the crystal's structure and ground state.", "The gap in r²SCAN+rVV10 is typically 20 to 30% too narrow, by our tests."], "structure": {"cell": {"a": 16.217, "b": 6.899, "c": 13.115, "beta": 124.92}, "sites": [["Ge", "4a", 0, 0.0456, 0], ["Ge", "4a", 0.0143, 0.3965, 0.3014], ["Ge", "4a", 0.1684, 0.1619, 0.7972], ["Ge", "4a", 0.3213, 0.3081, 0.1776], ["Si", "4a", 0.2636, 0.2205, 0.5879], ["Se", "4a", 0.0209, 0.2237, 0.8371], ["Se", "4a", 0.1005, 0.2747, 0.5251], ["Se", "4a", 0.1345, 0.1673, 0.2084], ["Se", "4a", 0.3037, 0.4678, 0.5134], ["Se", "4a", 0.3041, 0.0499, 0.0241], ["Se", "4a", 0.3563, 0.1923, 0.796]], "relaxed_in": "r²SCAN+rVV10", "starting_structure": "a calculated one from the Alexandria database"}, "values": {"electron_mass_mₑ": 2.0, "electron_masses_by_direction_mₑ": {"at 2° from [10−1]": 1.0, "at 16° from [101]": 3.0, "along b": 5.5}, "electron_density_of_states_mass_mₑ": 4.7, "effective_density_of_conduction_states_at_300_K_per_cm3": 2.6e+20, "conduction_bottom_at": "near k = (0, 0.2, 0)", "distance_to_the_next_conduction_band_eV": 0.0, "hole_mass_mₑ": 0.85, "hole_masses_by_direction_mₑ": {"at 7° from a": 0.44, "along b": 1.4, "at 7° from the normal to the ab plane": 1.9}, "hole_density_of_states_mass_mₑ": 2.2, "effective_density_of_valence_states_at_300_K_per_cm3": 8.4e+19, "valence_top_at": "near k = (0.72, 0.17, 0.13)", "distance_to_the_next_valence_band_eV": 0.21}, "ground_state": {"method": "r²SCAN+rVV10", "program": "dft", "energy_above_hull_meV_per_atom": 131, "magnetic_order": "none"}, "run_times": {"this_property": ["r²SCAN+rVV10 single point with band energies, 7 runs (22 atoms, 24 k-points): from 14 s (bands at 2 k-points) to 3.5 min (bands at 320 k-points) on 16 vCPUs (AMD EPYC), summing to 14 min.", "BoltzTraP2, band interpolation and Boltzmann transport (22 atoms, 8 bands, 731 irreducible k-points): 30 s on 4 vCPUs (AMD EPYC).", "Together these used 3.7 vCPU-hours."]}}